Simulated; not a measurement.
{"formula": "MgIr4Ge6", "space_group": "I-42m", "property": "optical response and colour of a metal", "method": {"name": "r²SCAN", "program": "dft", "known_error": "In our tests on 21 metals, its reflectance near 633 nm missed the measured one by 4 percentage points in the median, but by 19 to 28 in copper, TiN and AuAl₂, and in an earlier test by 38 in VN."}, "notes": ["The spectrum is that of independent particles, without local fields or spin–orbit coupling. The free electrons' damping isn't calculated, but taken as 0.1 eV. The transitions between bands are smeared by 0.1 eV, and their lifetimes, which would smooth peaks and dips, are left out.", "A reflectance is a flat surface's at normal incidence, and the colour is that of its mirror reflection in daylight. They and ε are means over polarisations. The film is free-standing and has that mean ε, and the sunlight is AM1.5G. The sphere is far smaller than the wavelength, and a value for a range is a mean over photon energy. The dip is the lowest clear local minimum from 390 to 750 nm, and its place is only rough.", "The lowest plasmon is taken as the first energy at which ε₁ rises through zero with an ε₂ under 2, or under 5 if that zero is sharp. The strongest peak of energy loss can lie far higher. Over 8 eV ε₁ often grazes zero, so the plasmon can be many eV wide, and another zero could have counted. Its energy hasn't been tested against measurement."], "structure": {"cell": {"a": 6.486, "c": 9.065}, "sites": [["Mg", "2a", 0, 0, 0], ["Ir", "8i", 0.191, 0.191, 0.4184], ["Ge", "4c", 0, 0.5, 0], ["Ge", "8i", 0.1579, 0.1579, 0.7027]], "relaxed_in": "r²SCAN", "starting_structure": "a guess, made by putting other elements into another crystal's structure, and relaxing or resizing it with learned potentials"}, "values": {"unscreened_plasma_energy_of_free_electrons_eV": 3.11, "least_unscreened_plasma_energy_over_polarisations_eV": 1.61, "polarisation_of_plasmon_and_onset": "across c", "lowest_plasmon_eV": 19.93, "interband_onset_eV": null, "reflectance_percent": {"450 nm": 45, "550 nm": 39, "633 nm": 39, "650 nm": 39}, "permittivity_at_633_nm": {"ε1": 11, "ε2": 11}, "dip_in_reflectance": {"wavelength_nm": 600, "reflectance_percent": 39}, "interband_ε2": {"0.5 eV": 16, "0.75 eV": 17, "1 eV": 13, "1.25 eV": 11, "1.5 eV": 11, "2 eV": 11, "3 eV": 13, "5 eV": 12}, "colour_CIELAB": {"L*": 69, "a*": 0, "b*": -5, "C*": 5}, "sunlight_absorbed_by_an_opaque_piece_percent": 56, "daylight_through_a_10_nm_film_percent": 34, "width_of_hyperbolic_range_eV": 0.0, "absorption_of_a_small_sphere_in_water_um2_per_um3": {"400 to 700 nm": 8.4, "700 to 1350 nm": 5.7}, "mean_interband_ε2_from_800_to_2500_nm": 13}, "ground_state": {"method": "r²SCAN", "program": "dft", "energy_above_hull_meV_per_atom": 0, "magnetic_order": "none"}, "notes_on_the_results": {"notes": ["The free electrons' plasma energy is 3.11 eV (3.6 across c and 1.6 along c). The plasmon is given for light polarised across c, where the crystal conducts best. That polarisation's ε₁ first rises through zero at 1.10 eV, but with an ε₂ of 15 that is too damped to count as a plasmon. The lowest zero that is sharp, or has little loss, is the plasmon at 19.93 eV.", "Up to 8 eV, the mean ε₂ of the transitions between bands has local peaks of 18 at 0.6 eV, 17 at 2.7 eV, 20 at 3.5 eV and 18 at 4.0 eV. For light polarised across c, the ε₂ of the transitions between bands is already over 1 at 0.3 eV, the lowest energy that is looked at, so no onset is given. A clear window, in which it stays under 1 just above the plasmon, is looked for only where the plasmon lies under 5 eV.", "At 633 nm, depending on the polarisation, it reflects 38% across c and 42% along c, a contrast of 5 points by the unrounded values.", "The absorption of a small sphere of it in water has no strong, clear peak between 0.5 and 5 eV, but rises to 43 μm² per μm³ by 5 eV. The sphere's plasmon needs ε₁ near −3.5 and a small ε₂.", "From 0.34 eV to 1.09 eV, ε₁ is negative for one polarisation and positive for another, and that is the widest of several such stretches. But to count as hyperbolic it has to be larger in size than ε₂ in both, and no such range is 0.05 eV wide. Within that stretch it comes nearest at 0.39 eV, where ε is −44 + 43i across c and 5.0 + 4.3i along c."]}, "run_times": {"this_property": ["r²SCAN single point with independent-particle optics (11 atoms, 7×7×7 k-mesh, 159 bands, k·p interpolation between the k-points): 1.7 min on 4 vCPUs (AMD EPYC)."]}}